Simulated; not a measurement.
{"formula": "La4Si2O7Se3", "space_group": "I4_1/amd", "property": "point defect", "of": {"defect": "Gd on La's site", "site": ["La", "16g", 0.1719, 0.4219, 0.875]}, "method": {"name": "HSE06 supercell at one k-point, with the atoms held where r²SCAN left them after a search in PBEsol, and corrected for its size, with the 4f electrons of Gd held in the core, as many as Gd³⁺ has", "program": "VASP 6.6.1, with our DFT code for the band gap and the permittivities, and pydefect 0.10.1 for the correction", "known_error": "This sort of defect wasn't checked systematically, but donors' levels deeper than 0.1 eV were 0.3 eV from measured ones on average, and anion vacancies' 0.5 eV; any level at which the 4f shell of Gd gains or loses an electron is missing, and so is any charge that needs one."}, "notes": ["An electron that might trap itself beside it wasn't sought.", "The remaining notes are on the crystal's structure and ground state.", "The gap in r²SCAN is typically 20 to 30% too narrow, by our tests."], "caution": "Some of these results are doubtful; see the notes after them.", "values": {"stable_charges": null, "transition_levels": null}, "structure": {"origin_choice": 2, "cell": {"a": 12.307, "c": 14.75}, "sites": [["La", "16g", 0.1719, 0.4219, 0.875], ["La", "16h", 0, 0.0094, 0.3343], ["Si", "16h", 0, 0.1266, 0.0944], ["O", "8e", 0, 0.25, 0.1376], ["O", "16h", 0, 0.0274, 0.1698], ["O", "32i", 0.1155, 0.1098, 0.0421], ["Se", "4a", 0, 0.75, 0.125], ["Se", "4b", 0, 0.25, 0.375], ["Se", "16f", 0.3529, 0, 0]], "relaxed_in": "r²SCAN", "starting_structure": "a calculated one from the Materials Project"}, "ground_state": {"method": "r²SCAN", "program": "our DFT code", "energy_above_hull_meV_per_atom": 0, "magnetic_order": "none"}, "notes_on_the_results": {"notes": ["Charges from +2 to −2 were calculated, in a supercell of 64 atoms whose images lie 11.4 Å apart. There, at one mean-value k-point, away from Γ, VASP relaxed 16 defect structures with PBEsol, and then, with r²SCAN, the best at each charge that the defect held. A relaxation stops, often at its first step in the second functional, once it is predicted to gain under 4 meV more in the first or 8 meV in the second, and that gain is counted. One that runs out of steps may have up to 50 meV left. The size correction (after Kumagai and Oba) uses a static permittivity of 17.6 to 18.1 by axis. Of two sites it is on the one that is lowest at a charge of 0, by 0.12 eV in PBEsol. Its other charges were started only there, and on another site its levels may differ.", "VASP then ran HSE06 on two of the defect's structures and on the perfect cell, with the atoms held. Those are the states that were stable in r²SCAN or might become so, and the hybrid hasn't tested any other charge. The valence-band top is the perfect cell's highest level, moved by r²SCAN's step from its k-point to the true top, and the gap of 3.3 eV is HSE06's by our DFT code.", "Its levels in HSE06 aren't settled, since the study in r²SCAN, with self-interaction taken out, traps a hole on it, and the hybrid binds it less than that study does, and by under 0.6 eV if at all, on a structure from that study.", "Counting from the valence-band top, the study from r²SCAN's energies, in the same gap, has (+1/0) at 0.57 eV. That study's energy at a charge of +1 isn't plain r²SCAN's, whose self-interaction tends to spread a carrier. The trapped hole's energy is taken from its orbital, as calculated in the same structure without that carrier. Not all of that study's levels are settled.", "These further numbers aren't settled. By HSE06's own states, at +1 and 0, (+1/0) lies 0.08 eV above the valence-band top."]}, "run_times": {"this_property": ["Our DFT code, r²SCAN single point (64 atoms, 2×2×2 k-mesh): 23 s on 4 vCPUs (AMD EPYC).", "Our DFT code, HSE06 single point with band energies (64 atoms, 2×2×2 k-mesh, bands at 1 k-point): 14 min on 32 vCPUs (AMD EPYC).", "Our DFT code, r²SCAN single point with band energies (64 atoms, 16 k-points, bands at 4 k-points): 23 s on 16 vCPUs (AMD EPYC).", "Our DFT code, r²SCAN DFPT Γ-point phonons, permittivity and Born charges with their ground state (64 atoms, 16 k-points, further k-points of its own for the field's response): 5.2 min on 16 vCPUs (AMD EPYC).", "pydefect, finite-size charge corrections, 20 runs: 2 to 3 s each on 4 vCPUs, summing to 45 s.", "Its runs, timed or not, include those on the perfect crystal, and the semilocal search for the defect's structures."]}}